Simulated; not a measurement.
{"formula": "YVSi", "space_group": "P4/nmm", "property": "orbital make-up of the electronic states", "method": {"name": "r²SCAN, with Löwdin's projections of the states", "program": "our DFT code", "known_error": "In our tests on 61 crystals, our DFT code and VASP agreed within 0.05 eV on a centre and 1 point on a share nine times in ten, but another choice of orbitals often changes a share by 10 to 60% of itself, and typically moves a centre by 0.1 eV, or by 0.3 for an early metal's d and 0.7 for a metal's p."}, "notes": ["Our DFT code projects the states on free atoms' orbitals, made orthogonal by Löwdin's method, and our own script averages over energy, so counts and shares are approximate.", "A shell's centre is the mean energy of the middle 80% of its filled states, over all its element's atoms, and its marks are the means around their 10% and 90% points. Its count includes its share of the bonds, so a formally empty shell has one too.", "Energies are from the Fermi level, and states are counted down to −17 eV. A shell may have gaps between its marks, so its centre is a mean and needn't be a level. Weight in a distant band can pull a mark far out, and the centre too.", "Densities of states are of both spins, and are converged to about 5%, except beside narrow peaks and in dips. Those at the Fermi level are averaged over about 0.1 eV, so beside a steep edge they take in its tail.", "The rest of the states lies in shells that aren't named, such as most elements' outer s, or in no orbital, as between the atoms. Most metals' empty p shells aren't projected on, so their neighbours' counts and shares take in part of that weight.", "The d shell of Y is wide enough to take in part of the neighbours' states, so its weight in the filled states and at the Fermi level can be too high.", "The remaining notes are on the crystal's structure and ground state.", "r²SCAN can give a metal moments that are too large, or that the real one lacks, and can choose the wrong order."], "structure": {"origin_choice": 2, "cell": {"a": 3.856, "c": 7.673}, "sites": [["Y", "2c", 0.25, 0.25, 0.3472], ["V", "2a", 0.75, 0.25, 0], ["Si", "2c", 0.25, 0.25, 0.7834]], "relaxed_in": "r²SCAN", "starting_structure": "a calculated one from the Alexandria database"}, "values": {"filled_shells": {"Y 4d": {"electrons_per_atom": 2.2, "centre_eV": -1.8, "lower_mark_eV": -5.9, "upper_mark_eV": -0.3}, "V 3d": {"electrons_per_atom": 3.9, "centre_eV": -1.33, "lower_mark_eV": -3.5, "upper_mark_eV": -0.4}, "Si 3p": {"electrons_per_atom": 3.2, "centre_eV": -2.51, "lower_mark_eV": -4.0, "upper_mark_eV": -1.0}}, "states_at_the_fermi_level_per_eV_per_atom": 0.41, "mean_states_per_eV_per_atom_in_ranges_from_the_fermi_level": {"−1.5 to 0 eV": 0.99, "−0.3 to 0 eV": 0.6, "0 to 0.3 eV": 0.43, "0 to 1.5 eV": 0.77}, "shares_at_the_fermi_level_percent": {"V 3d": 59, "Y 4d": 30, "Si 3p": 5, "the rest": 6}, "states_at_the_fermi_level_per_eV_per_atom_of_its_element": {"Y 4d": 0.38, "V 3d": 0.74, "Si 3p": 0.058}}, "ground_state": {"method": "r²SCAN", "program": "our DFT code", "energy_above_hull_meV_per_atom": 42, "magnetic_order": "ferromagnetic"}, "notes_on_the_results": {"notes": ["Within 1.5 eV of the Fermi level the density of states, per eV and atom and averaged over about 0.1 eV, is highest (1.73) at the upper end of that range. Within 1.5 eV of the Fermi level it is lowest (0.35) at the lower end of that range."]}, "run_times": {"this_property": ["Our DFT code, r²SCAN single point with density of states (6 atoms, 405 k-points, 2,601-point k-mesh for the density of states, spin-polarised): 24 s on 16 vCPUs (Intel Xeon)."]}}